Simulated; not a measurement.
{"formula": "Ba4Al5", "space_group": "P6_3/mmc", "property": "relaxed structure and formation energy", "method": {"name": "r²SCAN", "program": "dft", "known_error": "On alloys and other crystals with few anions or none in our tests, it missed measured formation enthalpies by 0.05 eV per atom and volumes by 1.5% on average. Its competing phases and elements may have used any of our builds. Put on one zero, their energies agreed within 0.13 meV per atom in nine of ten, but about one magnetic run in fifty ended in another state."}, "notes": ["A learned potential took the relaxation's first steps, and DFT finished it. No distortion of lower symmetry was looked for, except any that an order of spins or orbitals brings, so the crystal may be unstable against one.", "The hull is built from a list of measured and predicted phases of these elements, in the same method. Most of those were relaxed by a learned potential and then loosely by DFT, which in a few left the potential's cell as it was.", "The states at the Fermi level are averaged over about 0.1 eV.", "A label such as Ba1 counts that element's sites, in the structure's order.", "Our list of phases has no other structure of this formula, so none was compared."], "caution": "Some of these results are doubtful; see the notes after them.", "values": {"formation_energy_eV_per_atom": null, "energy_above_hull_meV_per_atom": 0, "cohesive_energy_eV_per_atom": 3.2, "band_gap_eV": 0.0, "states_at_fermi_level_per_eV_per_atom": 0.4, "unenhanced_sommerfeld_coefficient_mJ_per_K2_per_mol_of_atoms": 0.94, "density_g_per_cm3": 3.94, "volume_Å3_per_atom": 32.08, "magnetic_order": "ferromagnetic", "kind_of_order_is_decided_in_this_method": false, "net_moment_μB_per_formula_unit": 0.84, "dimensions_of_bonding": 3, "is_polar": false, "nearest_neighbours_Å": {"Al–Al": 2.74, "Ba–Al": 3.52}, "neighbours": {"Ba1": "9 Al (3 at 3.52 and 6 at 3.60 Å) and 4 Ba (3 at 3.75 and 1 at 3.83 Å)", "Ba2": "7 Al (3 at 3.61, 3 at 3.71 and 1 at 3.75 Å) and 6 Ba (3 at 3.75 and 3 at 4.36 Å)", "Al1": "3 Al at 2.74 Å and 7 Ba (3 at 3.52, 3 at 3.71 and 1 at 3.75 Å)", "Al2": "6 Al (2 at 2.74, 2 at 2.90 and 2 at 3.20 Å) and 6 Ba (4 at 3.60 and 2 at 3.61 Å) [icosahedron]"}, "lowest_mixture_of_other_formulas": null, "energy_above_that_mixture_meV_per_atom": null}, "measured": ["Measured: density 3.88 g/cm³ (single crystal, measured density)."], "structure": {"cell": {"a": 6.097, "c": 17.937}, "sites": [["Ba", "4e", 0, 0, 0.1432], ["Ba", "4f", "1/3", "2/3", 0.0719], ["Al", "4f", "1/3", "2/3", 0.6374], ["Al", "6h", 0.4918, 0.9836, 0.25]], "relaxed_in": "r²SCAN", "before_relaxation": {"source": "a calculated one from the Materials Project", "space_group": "P6_3/mmc", "cell": {"a": 6.117, "c": 18.041}, "sites": [["Ba", "4e", 0, 0, 0.144], ["Ba", "4f", "1/3", "2/3", 0.0706], ["Al", "4f", "1/3", "2/3", 0.639], ["Al", "6h", 0.4905, 0.981, 0.25]]}}, "notes_on_the_results": {"notes": ["The relaxed crystal is itself among the listed phases, one from the Materials Project, and the Materials Project or the COD lists a sample in its space group.", "The magnetic order is undecided, since a rougher run with opposed spins, which are slight within the atomic spheres, ended near or below parallel spins and wasn't followed up. DFT often gives a metal weak moments that the real one lacks, so this one's may not be real."]}, "run_times": {"relaxation_and_ground_state": ["r²SCAN single point, 8 runs (18 atoms): from 11 s (72 k-points, light settings) to 84 s (72 k-points, spin-polarised, light settings) on 4 vCPUs (AMD EPYC), summing to 6.0 min.", "r²SCAN single point, 5 runs (18 atoms): from 8 s (192 k-points) to 17 s (72 k-points, spin-polarised, light settings) on 16 vCPUs, summing to 59 s.", "r²SCAN relaxation, 2 runs (18 atoms, 108 k-points): 13 s (4 steps) and 20 s (spin-polarised, 5 steps) on 16 vCPUs (AMD EPYC).", "r²SCAN single point with band energies (18 atoms, 192 k-points, bands at 63 k-points, spin-polarised): 28 s on 16 vCPUs (AMD EPYC).", "Together these used 56 vCPU-minutes."]}}